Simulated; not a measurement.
{"kind": "a ferroelectric domain wall in a random alloy", "material": "Al₀.₇₅₀Y₀.₂₅₀N", "phase": "wurtzite (P6₃mc), whose non-polar parent has flat hexagonal layers. That phase is assumed, and needn't be the stable one, nor switch in practice", "condition": "on its own relaxed lattice", "wall": "180° wall on (21-30), an IDB* with a kink every 2½ cells, whose step moves those kinks", "method": "Plane-wave PAW DFT at 0 K, with no applied field and no zero-point energy, in the DFT code, whose builds are named with the runs below. The main method is r²SCAN+rVV10, on whose forces the structures were relaxed. The periodic cell has 216 sites and two walls, and is 29 Å long. It holds one random arrangement (number 1), with the guests spread evenly over the planes, and its lattice is the single domain's, relaxed in the host's shape. The wall's energy is the mean of four walls, from two cells in which the domains have changed places, so that the alloy's local preference for either domain cancels. One wall was then put at four places, 1.1 Å apart, which climbing elastic bands join. The learned potential PET-MAD proposed starts and steps. It relaxed 6 shaken copies of each single domain, 11 of each place of the wall and several starting paths for each band, and DFT tried the lowest. A copy of a single domain in which a row had reversed wasn't counted, though in a rich alloy one can be lower. The values in r²SCAN, PBEsol, LDA and HSE06 are single points on the main method's structures, stretched as each one's lattice of the pure host is, which tend to agree better than separate relaxations would. In a rich alloy the pure host's stretch leaves the other methods under stress. The DFT code's energies are on a shifted 2×2×1 k-mesh, at a cutoff of 540 eV (510 in HSE06). Its search for lower electronic states was on for each of those points, which were closed shells, without spin. Each step reverses only two columns, so its barrier goes by the few cations in those, and no mean is given.", "numerical_checks": "One arrangement in a small cell is only a sample. Along one series of AlScN the wall's energy strayed from a smooth trend by up to about 20%. Barriers hold only for the cell that is named, since in AlN eight lone defects' effects on one changed by 100% of their mean size, on average, in a cell of twice the area.", "series": ["The 180° wall on (21-30), an IDB* with a kink every 2½ cells, whose step moves those kinks, in AlN alloyed with Y, in arrangement 1, changing the share of its Al that is replaced", "The 180° wall on (21-30), an IDB* with a kink every 2½ cells, whose step moves those kinks, in AlN with about 25% of its Al replaced, in arrangement 1, changing the guests"], "lab_check": "No measured barrier or binding energy was found, nor any directly measured wall energy, so those are unchecked. The main method met five of six marks on walls' structure and gap, which were set beforehand. At GaN's (10-10) wall one domain's Ga layers lie 7.5 pm along c from the other's N layers, against a measured 8 ± 1 (7% less), and the wall expands by 4.7 pm, against 0 ± 4, which is the miss (1.7% of the planes' spacing; Labat et al., doi:10.1021/acsnano.5b03857). That plane is lower than (11-20), as is seen. The gap there is unchanged within 0.4%, where luminescence suggests a fall of 0.55% (arXiv:1607.04036). That met its mark only barely, so small changes of a gap shouldn't be trusted. In GaN with 31% Sc, the steps between facing columns are 2% larger for the metals, and 15% smaller for N, than those imaged in a film that its authors modelled at that share (arXiv:2312.08645).", "doubts": ["Some of these results are doubtful; see the notes after them."], "wall_energy_mJ_per_m2": {"r²SCAN+rVV10": 223, "r²SCAN": 214, "PBEsol": 208, "LDA": 219, "HSE06": 209}, "agreement": "The methods agree on the sign of the wall's energy, and span 7% of the largest value.", "frame": "The wall lies in the xy plane, with the domain A above it and B below, and a step moves it upwards, so that B grows. From the non-polar parent, A's cations are shifted against its anions towards +x, and B's towards −x, and at a 90° wall both towards +z as well. A row is a line of atoms along x.", "steps": [{"band": 1, "cations_in_the_rows_that_reverse": {"Al": 3, "Y": 1}, "top_over_its_first_and_last_end_eV": {"r²SCAN+rVV10": [0.388, 0.069], "r²SCAN": [0.392, 0.071], "PBEsol": [0.359, 0.08], "LDA": [0.364, 0.083], "HSE06": [0.401, 0.078]}, "highest_climb_between_its_images_upwards_and_downwards_eV": {"r²SCAN+rVV10": [0.43, 0.4]}}, {"band": 3, "cations_in_the_rows_that_reverse": {"Y": 2, "Al": 4}, "barrier_upwards_and_downwards_eV": {"r²SCAN+rVV10": [1.34, 0.669], "r²SCAN": [1.325, 0.657], "PBEsol": [1.118, 0.579], "LDA": [1.189, 0.611], "HSE06": [1.265, 0.636]}}], "in_r²SCAN+rVV10": {"lattice_Å": {"a": 3.274, "c": 5.16}, "shift_between_the_domains_as_a_share_of_the_pure_host's": 0.998, "wall's_area_in_the_cell_Å2": 89.4, "pure_host's_wall_energy_mJ_per_m2": 292, "bonds_and_charges": {"about": "An ion's neighbours are the counter-ions within 1.27 times the mean of its three shortest bonds.", "in_a_single_domain": {"Al": {"ions_by_number_of_neighbours": {"4": 81}, "shortest_mean_longest_bond_Å": [1.827, 1.923, 2.08], "least_and_most_Bader_charge": [2.47, 2.5]}, "N": {"least_and_most_Bader_charge": [-2.5, -2.03]}, "Y": {"ions_by_number_of_neighbours": {"4": 24, "5": 3}, "shortest_mean_longest_bond_Å": [2.134, 2.225, 2.797], "least_and_most_Bader_charge": [1.93, 2.01]}}, "within_2.9_Å_of_the_walls": {"Al": {"ions_by_number_of_neighbours": {"4": 36}, "shortest_mean_longest_bond_Å": [1.82, 1.921, 2.105], "least_and_most_Bader_charge": [2.47, 2.5]}, "N": {"least_and_most_Bader_charge": [-2.5, -2.02]}, "Y": {"ions_by_number_of_neighbours": {"4": 8, "5": 4}, "shortest_mean_longest_bond_Å": [2.117, 2.245, 2.782], "least_and_most_Bader_charge": [1.94, 1.99]}}}}, "gap_on_the_k-mesh,_which_misses_Γ,_in_a_single_domain_and_with_the_walls_eV": {"r²SCAN+rVV10": [3.62, 3.36], "HSE06": [4.42, 4.17]}, "structure_in_r²SCAN+rVV10": {"about": "The atoms within 2.9 Å of the plane where the domains were joined, in Å.", "cell": [[10.32, 0.0, 0.0], [0.0, 8.661, 0.0], [0.142, 3.133, 28.961]], "atoms": ["Al -0.417 2.470 -2.883", "Al 2.002 4.193 -2.468", "N 0.102 4.342 -2.497", "Al 7.336 4.319 -2.437", "N 5.483 4.584 -2.298", "Al -0.666 8.036 -1.723", "N 2.781 8.260 -1.888", "Y 4.990 7.938 -1.931", "N 7.679 8.013 -1.760", "Al 2.020 1.220 -1.543", "N 0.065 1.184 -1.502", "Al 7.295 1.335 -1.609", "N 5.435 1.341 -1.763", "Al -0.466 4.972 -0.761", "N 2.724 4.584 -0.792", "Al 4.656 4.883 -0.637", "N 7.949 4.951 -0.760", "Y 2.358 6.759 -0.375", "N 0.055 6.781 -0.482", "Al 7.206 6.622 -0.405", "N 5.117 6.619 -0.147", "Al 0.230 1.814 0.296", "N 2.318 1.732 0.376", "Y 5.096 1.860 0.314", "N 7.363 2.033 0.131", "Al 2.708 3.553 0.790", "N -0.349 3.606 0.668", "Al 8.015 3.672 0.655", "N 4.613 3.882 0.951", "Al 0.164 7.411 1.314", "N 2.060 7.550 1.650", "Al 5.442 7.238 1.593", "N 7.309 7.134 1.343", "Al 2.880 0.526 1.925", "N -0.337 0.539 1.530", "Y 7.796 0.565 1.704", "N 4.853 0.361 2.000", "Al 0.135 4.287 2.403", "N 2.005 3.945 2.501", "Al 5.492 4.295 2.539", "N 7.397 4.236 2.403", "N -0.435 6.088 2.513", "Al 7.968 6.066 2.690"]}, "notes_on_the_results": {"doubts": ["Band 1 passes a form that lies at least 44 meV below both its ends (10% of its height), which the values leave out.", "Band 2 has more humps than its images resolve, so a lower form or path may have been missed."]}, "run_times": ["r²SCAN+rVV10 relaxation of the unit cell, with starts or steps proposed by the learned potential PET-MAD, and its Berry phases (4 atoms): 26 s on 8 vCPUs (AMD EPYC).", "r²SCAN+rVV10 relaxations and elastic bands of a clean wall in the DFT code, with starts or steps proposed by the learned potential PET-MAD (108 atoms): 710 s on 8 vCPUs (AMD EPYC).", "r²SCAN+rVV10 single points, with a search for lower electronic states (108 atoms): 142 s on 8 vCPUs (AMD EPYC).", "r²SCAN+rVV10 relaxations of the alloy's two single domains, in the DFT code, with starts or steps proposed by the learned potential PET-MAD (216 atoms): 599 s on 8 vCPUs (AMD EPYC).", "r²SCAN+rVV10 relaxations of the alloy with the wall at one place, in the DFT code, with starts or steps proposed by the learned potential PET-MAD, 5 runs (216 atoms): 238 to 318 s each on 8 vCPUs (AMD EPYC).", "r²SCAN+rVV10 elastic bands of one step of the wall, in the DFT code, with starts or steps proposed by the learned potential PET-MAD, 2 runs (216 atoms): 1,458 to 1,943 s each on 8 vCPUs (AMD EPYC).", "r²SCAN+rVV10 elastic bands of one step of the wall, in the DFT code, with starts or steps proposed by the learned potential PET-MAD (216 atoms): 1,476 s on 16 vCPUs (AMD EPYC).", "r²SCAN+rVV10 single points, with a search for lower electronic states (216 atoms): 1,044 s on 16 vCPUs (AMD EPYC).", "r²SCAN relaxation of the unit cell, with starts or steps proposed by the learned potential PET-MAD, and its Berry phases (4 atoms): 22 s on 8 vCPUs (AMD EPYC).", "r²SCAN single points, with a search for lower electronic states (216 atoms): 805 s on 16 vCPUs (AMD EPYC).", "PBEsol relaxation of the unit cell, with starts or steps proposed by the learned potential PET-MAD, and its Berry phases (4 atoms): 20 s on 8 vCPUs (AMD EPYC).", "PBEsol single points, with a search for lower electronic states (216 atoms): 244 s on 16 vCPUs (AMD EPYC).", "LDA relaxation of the unit cell, with starts or steps proposed by the learned potential PET-MAD, and its Berry phases (4 atoms): 17 s on 8 vCPUs (AMD EPYC).", "LDA single points, with a search for lower electronic states (216 atoms): 198 s on 16 vCPUs (AMD EPYC).", "HSE06 relaxation of the unit cell, with starts or steps proposed by the learned potential PET-MAD (4 atoms): 19 s on 8 vCPUs (AMD EPYC).", "HSE06 single points, with a search for lower electronic states (216 atoms): 147 s on one H200."]}